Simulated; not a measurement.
{"formula": "In2ZrI6", "space_group": "R-3", "property": "effective masses", "method": {"name": "r²SCAN+rVV10 without spin–orbit coupling or phonons, as the bare bands' conductivity masses, averaged over each edge's carriers at 300 K", "program": "The DFT code and BoltzTraP2 26.3.1", "known_error": "In our tests against HSE06 with spin–orbit coupling, r²SCAN's mean masses were 8% off for the electrons of 12 semiconductors and 13% off for the holes of nine, which were mostly too light."}, "notes": ["A carrier's mass is the harmonic mean over directions.", "The distance to the next band is the least at one k-point, among the states within 0.1 eV of the edge.", "Spin–orbit coupling on its heavy atoms can change the masses markedly.", "Coordinates of k are in the reciprocal axes of the conventional cell.", "The remaining notes are on the crystal's structure and ground state.", "The gap of a halide in r²SCAN+rVV10 is typically 25 to 35% too narrow, by our tests."], "caution": "The crystal's structure or ground state is in some doubt; see the notes after the results.", "values": {"electron_mass_mₑ": 2.8, "electron_masses_by_direction_mₑ": {"in the ab plane": 2.7, "along c": 3.1}, "electron_density_of_states_mass_mₑ": 4.0, "effective_density_of_conduction_states_at_300_K_per_cm3": 2e+20, "conduction_bottom_at": "Γ", "distance_to_the_next_conduction_band_eV": 0.0, "hole_mass_mₑ": 0.87, "hole_masses_by_direction_mₑ": {"in the ab plane": 0.59, "along c": 11}, "hole_density_of_states_mass_mₑ": 4.7, "effective_density_of_valence_states_at_300_K_per_cm3": 2.5e+20, "valence_top_at": "zone-boundary point k = (0, 0.5, 1)", "distance_to_the_next_valence_band_eV": 0.46}, "structure": {"cell": {"a": 8.038, "c": 19.297}, "sites": [["In", "6c", 0, 0, 0.3015], ["Zr", "3a", 0, 0, 0], ["I", "18f", 0.0664, 0.3195, 0.0853]], "relaxed_in": "r²SCAN+rVV10", "starting_structure": "a calculated one, made by putting other elements into a structure from the Materials Project or the Crystallography Open Database and relaxing it with the learned potential PET-OMat"}, "ground_state": {"method": "r²SCAN+rVV10", "program": "dft", "energy_above_hull_meV_per_atom": 11, "magnetic_order": "none"}, "notes_on_the_results": {"notes": ["Two bands meet at the conduction bottom, to within 5 meV.", "The remaining notes are on the crystal's structure and ground state.", "The crystal's relaxation moved far from the starting structure.", "The crystal lies 11 meV per atom above another structure of this formula, one from Alexandria in space group P2_1/c."]}, "run_times": {"this_property": ["r²SCAN+rVV10 single point with band energies (9 atoms, 3×3×3 k-mesh, bands at 30 k-points): 20 s on 4 vCPUs (Intel Xeon).", "r²SCAN+rVV10 single point with band energies, 5 runs (9 atoms, 3×3×3 k-mesh): from 17 s (bands at 77 k-points) to 43 s (bands at 320 k-points) on 16 vCPUs (Intel Xeon), summing to 2.6 min.", "BoltzTraP2, band interpolation and Boltzmann transport (9 atoms, 5 bands, 564 irreducible k-points): 22 s on 4 vCPUs (AMD EPYC).", "Together these used 44 vCPU-minutes."]}}